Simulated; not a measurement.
{"formula": "Mn4(PO4)3", "space_group": "Cc", "property": "refractive index and optical absorption", "method": {"name": "r²SCAN+U by independent particles, moved to HSE06's gap, without excitons, local fields, phonons or spin–orbit coupling", "program": "dft", "known_error": "We have no test on magnets, and in our tests on 54 other crystals with direct gaps over 1.2 eV, it missed the refractive index measured below the gap by 3% on average."}, "notes": ["HSE06 can hold up moments and open a false gap in a compound that is really a metal, as many with one d electron or a mixed valence are.", "The onsets share the error of HSE06's gap. In our tests on 44 magnetic insulators of 3d metals, HSE06 missed the measured gap, mostly an edge of absorption, by 0.7 eV on average, and was usually too wide.", "Coordinates of k are in the reciprocal axes of the conventional cell.", "The remaining notes are on the crystal's structure and ground state.", "In our tests on oxides of divalent Mn or Ni, the gap in r²SCAN with a U was mostly too narrow, by up to 1.8 eV.", "r²SCAN+U can choose the wrong magnetic order, or give one to a crystal that really has none."], "caution": "Some of these results are doubtful; see the notes after them.", "values": {"refractive_index_at_long_wavelengths": 1.88, "electronic_permittivity": 3.52, "refractive_index_at_589_nm": 2.14, "refractive_index_at_589_nm_by_polarisation": {"at 11° from a": 1.65, "at 14° from c": 1.96, "along b": 2.68}, "birefringence_at_long_wavelengths": 0.282, "birefringence_at_589_nm": 1.035, "abbe_number": null, "onset_of_direct_absorption_at_1_per_μm_eV": 1.87, "onset_above_band_gap_eV": 0.24, "onset_of_direct_absorption_at_10_per_μm_eV": 2.07, "direct_absorption_at_589_nm_per_μm": 15, "efficiency_of_an_ideal_solar_cell_0.5_μm_thick_by_direct_absorption_percent": 21.9}, "structure": {"cell": {"a": 12.279, "b": 12.614, "c": 6.446, "beta": 115.66}, "sites": [["Mn", "4a", 0, 0.0074, 0], ["Mn", "4a", 0.0177, 0.252, 0.2028], ["Mn", "4a", 0.2342, 0.3462, 0.0739], ["Mn", "4a", 0.3024, 0.1409, 0.8202], ["P", "4a", 0.0162, 0.2054, 0.6985], ["P", "4a", 0.2569, 0.3981, 0.5809], ["P", "4a", 0.2708, 0.1198, 0.297], ["O", "4a", 0.0569, 0.2776, 0.9089], ["O", "4a", 0.1101, 0.1264, 0.6864], ["O", "4a", 0.1344, 0.1114, 0.2434], ["O", "4a", 0.1934, 0.34, 0.3471], ["O", "4a", 0.2009, 0.5082, 0.5573], ["O", "4a", 0.2379, 0.3316, 0.7607], ["O", "4a", 0.2822, 0.1996, 0.1186], ["O", "4a", 0.3174, 0.0155, 0.2559], ["O", "4a", 0.3452, 0.1667, 0.537], ["O", "4a", 0.3958, 0.4088, 0.6527], ["O", "4a", 0.4226, 0.3758, 0.2138], ["O", "4a", 0.4687, 0.2278, 0.979]], "relaxed_in": "r²SCAN+U (U = 1.7 eV on Mn)", "starting_structure": "a calculated one from the Materials Project"}, "ground_state": {"method": "r²SCAN+U", "program": "dft", "energy_above_hull_meV_per_atom": 12, "magnetic_order": "ferrimagnetic", "kind_of_order_is_decided_in_this_method": false}, "notes_on_the_results": {"notes": ["Every transition is moved up by 1.08 eV, which makes the least direct gap 1.81 eV, as in HSE06. The band gap in HSE06 is 1.62 eV, and without phonons nothing is absorbed between the two.", "The transition across r²SCAN+U's least direct gap, at a point near k = (0.03, 0.49, 0.01), is weak: its Kane energy 2|p|²/m is 0.01 eV, as a mean over polarisations. No transition at that point up to 3.0 eV higher has a mean Kane energy of 1 eV.", "The polarisations' onsets lie close together: their spread, from where one reaches 1 per μm to where all do, is 0.02 eV.", "Up to 9 eV, the mean ε₂, smoothed by 0.1 eV, has a peak of 2.8 at 2.4 eV.", "Light of 589 nm lies above the direct gap, so the index there is the real part of a complex one, which we haven't tested and which can change fast with the wavelength. The mean index doesn't rise from 656 nm to 486, where it is 2.28 and 1.41, so it has no Abbe number.", "Sunlight (AM1.5G) offers 24.7 mA/cm² above the band gap of 1.62 eV, of which a film 500 nm thick on a mirror, with no reflection at its front, absorbs 18.1 by direct transitions. With only the radiative loss of a perfect absorber with that gap, a film's efficiency would be 21.9%. That is as uncertain as the absorption near the edge.", "The shift exceeds the gap that it corrects, so the strength of the absorption near the edge is uncertain. Where that absorption is strong, the index is uncertain too, even at long wavelengths. In a magnet one shift for all transitions is crude, and those within an ion's own shell, which colour many such crystals, are missing.", "The remaining notes are on the crystal's structure and ground state.", "The crystal's relaxation moved far from the starting structure.", "The magnetic order is undecided, since the lowest states are too close to rank with confidence."]}, "run_times": {"this_property": ["HSE06 single point with band energies (38 atoms, 18 k-points, bands at 10 k-points, spin-polarised): 5.2 min on 16 vCPUs (AMD EPYC).", "r²SCAN+U single point with independent-particle optics (38 atoms, 90 k-points, 303 bands, k·p interpolation between the k-points, spin-polarised): 6.7 min on 16 vCPUs (AMD EPYC).", "r²SCAN+U single point with independent-particle optics (38 atoms, 90 k-points, 1 k-point for the optics, 87 empty bands, spin-polarised): 4.6 min on 16 vCPUs (AMD EPYC).", "Together these used 4.4 vCPU-hours."]}}